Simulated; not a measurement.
{"formula": "In(IO3)2(OH)·H2O", "space_group": "P-1", "property": "relaxed structure and formation energy", "method": {"name": "r²SCAN+rVV10", "program": "our DFT code", "known_error": "On molecular and organic crystals with hydrogen in our tests, none with a Hubbard U, it put 14 formation energies 0.1 eV per atom below their measured enthalpies, and made volumes 5% too small, on average. Its competing phases and elements may have used any of our builds. Put on one zero, their energies agreed within 0.13 meV per atom in nine of ten, but about one magnetic run in fifty ended in another state."}, "notes": ["The values with spin–orbit coupling rest on a further run, with no atom moved. All the others leave it out. In our tests on six compounds, our DFT code and VASP differed by 0.01 eV per atom on average in the coupling's effect on the formation energy.", "The hull is built from a list of measured and predicted phases of these elements, in the same method. Most of those were relaxed by a learned potential and then loosely by DFT, which in a few left the potential's cell as it was.", "The formation energy leaves out zero-point energy, which matters with so much hydrogen.", "A label such as In1 counts that element's sites, in the structure's order.", "The formation energy is relative to fcc In, H₂ molecules, solid I₂ and O₂ molecules.", "Our list of phases has no other structure of this formula, so none was compared.", "The gap in r²SCAN+rVV10 is typically 20 to 30% too narrow, by our tests."], "structure": {"cell": {"a": 6.632, "b": 7.277, "c": 7.666, "alpha": 101.12, "beta": 92.41, "gamma": 105.11}, "sites": [["In", "1a", 0, 0, 0], ["In", "1b", 0, 0, 0.5], ["H", "2i", 0.0243, 0.2523, 0.2977], ["H", "2i", 0.1867, 0.5438, 0.4493], ["H", "2i", 0.2384, 0.517, 0.2555], ["I", "2i", 0.2812, 0.4415, 0.8358], ["I", "2i", 0.4831, 0.0229, 0.2629], ["O", "2i", 0.0431, 0.8911, 0.7302], ["O", "2i", 0.1215, 0.4906, 0.3284], ["O", "2i", 0.1207, 0.2952, 0.9725], ["O", "2i", 0.1949, 0.2877, 0.6155], ["O", "2i", 0.2917, 0.9362, 0.4164], ["O", "2i", 0.3028, 0.9594, 0.059], ["O", "2i", 0.4751, 0.6293, 0.1431], ["O", "2i", 0.4805, 0.7188, 0.6771]], "relaxed_in": "r²SCAN+rVV10", "before_relaxation": {"source": "a measured one from the Crystallography Open Database", "space_group": "P-1", "cell": {"a": 6.732, "b": 7.526, "c": 7.68, "alpha": 100.43, "beta": 91.96, "gamma": 106.64}, "sites": [["In", "1a", 0, 0, 0], ["In", "1b", 0, 0, 0.5], ["H", "2i", 0.012, 0.207, 0.29], ["H", "2i", 0.148, 0.552, 0.424], ["H", "2i", 0.194, 0.503, 0.249], ["I", "2i", 0.2842, 0.4273, 0.8306], ["I", "2i", 0.4739, 0.0242, 0.2601], ["O", "2i", 0.0416, 0.8982, 0.7317], ["O", "2i", 0.1006, 0.4884, 0.3205], ["O", "2i", 0.1247, 0.2882, 0.9707], ["O", "2i", 0.1905, 0.2808, 0.614], ["O", "2i", 0.2868, 0.9384, 0.4164], ["O", "2i", 0.2999, 0.9625, 0.0574], ["O", "2i", 0.4784, 0.6341, 0.1444], ["O", "2i", 0.4798, 0.727, 0.683]]}}, "values": {"formation_energy_eV_per_atom": -0.868, "energy_above_hull_meV_per_atom": 6, "cohesive_energy_eV_per_atom": 3.39, "band_gap_eV": 4.04, "gap_is_direct": false, "least_direct_gap_eV": 4.13, "density_g_per_cm3": 4.76, "volume_Å3_per_atom": 12.46, "magnetic_order": "none", "formation_energy_with_spin_orbit_eV_per_atom": -0.858, "band_gap_with_spin_orbit_eV": 3.99, "least_direct_gap_with_spin_orbit_eV": 4.08, "dimensions_of_bonding": 1, "is_polar": false, "nearest_neighbours_Å": {"H–O": 0.97, "I–O": 1.8, "In–O": 2.11}, "neighbours": {"In1 and In2": "6 O at 2.11 to 2.20 Å [InO₆ octahedron, angles 85 to 95°]", "H1": "1 O at 1.00 Å, facing 1 O at 1.65 Å (O–H···O 175°)", "H2": "1 O at 0.97 Å, facing 1 O at 2.46 Å (O–H···O 155°)", "H3": "1 O at 0.97 Å, facing 1 O at 1.90 Å (O–H···O 167°)", "I1 and I2": "3 O at 1.80 to 1.84 Å [IO₃ trigonal pyramid]", "O1": "1 H at 1.00 Å and 2 In at 2.11 and 2.13 Å (In–O–In 130°)", "O2": "2 H at 0.97 Å (104° apart)", "O3, O4, O5 and O6": "1 I at 1.81 to 1.84 Å and 1 In at 2.14 to 2.20 Å (I–O–In 134 to 142°)", "O7 and O8": "1 I at 1.80 to 1.83 Å"}, "shortest_distances_of_other_pairs_Å": {"In–In": 3.83}, "lowest_mixture_of_other_formulas": [{"formula": "In(IO3)3", "space_group": "R-3", "share_of_atoms": 0.619, "formation_energy_eV_per_atom": -0.663, "structure_is_from": "the Materials Project"}, {"formula": "H2O", "space_group": "R-3", "share_of_atoms": 0.214, "formation_energy_eV_per_atom": -1.067, "structure_is_from": "the Materials Project"}, {"formula": "In(OH)3", "space_group": "R-3", "share_of_atoms": 0.167, "formation_energy_eV_per_atom": -1.411, "structure_is_from": "the Materials Project"}], "energy_above_that_mixture_meV_per_atom": 6}, "measured": ["Measured at an unlisted temperature: a = 6.732 Å, b = 7.526 Å, c = 7.680 Å, α = 100.43°, β = 91.96° and γ = 106.64° (Liu et al., Crystal Growth & Design, 2008; COD 4503556). The relaxed volume is 4.5% smaller. In the measured cell, the relaxed fractional coordinates put every atom but H within 0.15 Å of its measured place, and every H within 0.35 Å. A measured place of H is often rough, above all where it was found with X-rays, which hardly see H and put it too near the atom that it is bonded to.", "Measured: volume 13.04 Å³/atom (293 K, diffraction)."], "notes_on_the_results": {"notes": ["DFT reaches this structure both by itself and after a learned potential has taken the relaxation's first steps. No distortion of lower symmetry was looked for, except any that an order of spins or orbitals brings, so the crystal may be unstable against one.", "Through its 6 O, each In shares corners with 2 In (In–O–In 130°) and 4 I. Through its 3 O, each I shares corners with 2 In.", "The strongest bonds, judged by their lengths, form chains and separate H₂O groups, and the shortest contact between those is H–O at 1.65 Å. Between atoms other than H it is I–O at 2.58 Å.", "No moments survive from a start with parallel spins.", "The band gap is indirect, from the zone-boundary point k = (0, 0.5, 0) to a point near k = (0.23, −0.16, 0.51). The least direct gap lies at a point near k = (−0.23, 0.14, 0.49). Here k is in the reciprocal axes of the conventional cell."]}, "run_times": {"relaxation_and_ground_state": ["The learned potential PET-MAD, first guess at the structure, which DFT may not use (28 atoms): 18 s on 4 vCPUs (AMD EPYC).", "Our DFT code, r²SCAN+rVV10 single point, 2 runs (28 atoms, 36 k-points, spin-polarised): 12 to 13 s each on 16 vCPUs (AMD EPYC).", "Our DFT code, r²SCAN+rVV10 single point (28 atoms, 18 k-points): 12 s on 4 vCPUs (AMD EPYC).", "Our DFT code, r²SCAN+rVV10 relaxation, 3 runs (28 atoms): from 15 s (18 k-points, 10 steps) to 30 s (36 k-points, 13 steps) on 16 vCPUs (AMD EPYC), summing to 68 s.", "Our DFT code, r²SCAN+rVV10 single point with band energies, 2 runs (28 atoms, 36 k-points): 11 s (bands at 39 k-points) and 28 s (bands at 117 k-points) on 16 vCPUs (AMD EPYC).", "Our DFT code, r²SCAN+rVV10+SOC single point with band energies (28 atoms, 18 k-points, bands at 13 k-points): 25 s on 16 vCPUs (AMD EPYC).", "Together these used 44 vCPU-minutes."]}}